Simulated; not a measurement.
{"step": "CHCHCHCHCH* + O* → CHCHCHCHC* + OH*", "face": "Ru(10-11)", "about": "Part of a network of reactions for the thermal atomic layer deposition of Ru on itself. The slab was cut from the crystal at rev-vdW-DF2's lattice (a = 2.711, c = 4.276 Å), and is 6.5 Å thick, with its lowest 50% of atoms held. In rev-vdW-DF2 its surface energy is 10% above that of the lowest face that was tried, (0001). In rev-vdW-DF2's tests of this slab with Cl, CO and an adatom, a finer k-mesh than the energies' moved an energy of adsorption by up to 0.02 eV (1.0%), a wider cell (where the site was the same) by 0.008 eV (0.4%), and more held layers by 0.09 eV (4.8%), where the percentages are of those energies' mean size.", "method": "Plane-wave PAW DFT in our DFT code. rev-vdW-DF2 made the structures and vibrations, from starts that learned potentials proposed, and r²SCAN+rVV10, optB88-vdW and RPBE are single points on those structures. optB88-vdW is close kin to rev-vdW-DF2, so their agreement shows little, and RPBE has no dispersion, so it binds large fragments too weakly. A star marks what is adsorbed. Each fragment is alone in its cell on a clean face, where a film that grows is crowded and rough. Energies are electronic, with no zero-point energy unless they say so. The slab is Ru56, with its lowest 28 atoms held, in a cell of 0.93 nm² by 22.5 Å, with a dipole correction. Its k-mesh is 2×2 shifted for structures and 3×3 for energies, which are extrapolated from a Gaussian smearing of 0.2 eV. Each energy had a search for lower electronic states. rev-vdW-DF2's also tested for a magnet, and the other methods have spin only where it found one. Wavenumbers are with the slab held still, so by the reduced mass the stretch of a bond to one of its atoms is too low, by up to about half where that atom is much the lighter. Reactants and products are each at their lowest found, and apart, from runs that aren't among those timed here. Atoms count as bonded within 1.22 times the sum of their covalent radii plus 0.1 Å, and hollows of different stacking aren't told apart.", "search": "The learned potential PET-MAD began 18 scans and 40 guesses with the bonds half made, and refined the lowest, which it also tried at 24 other places. Another learned potential climbed from 32 copies of the lowest tops. DFT tried 2 of the lowest paths, and a lower one may exist. Moves between sites and conformers are taken to be faster than the step. One calculator jumped between all these structures, which is the likely cause of any warning on its trajectory's energy.", "known_errors": ["Against 15 barriers of small molecules on Ru, Rh, Ir and NiAl, derived from measurements (three are those of functionals that match molecular beams, one of them RPBE), the mean absolute error was 0.41 eV (46% of the mean size) in rev-vdW-DF2, 0.50 (55%) in r²SCAN+rVV10, 0.35 (39%) in optB88-vdW and 0.16 (18%) in RPBE. On average rev-vdW-DF2 put the 7 from the gas 0.56 eV (77%) too low, the 5 splittings on the surface 0.29 eV (31%) too low and the 3 recombinations 0.28 eV (22%) too high. In rev-vdW-DF2, 29 differences between them of over 0.2 eV (0.87 on average) were 58% off, and 86% had the right sign. So rev-vdW-DF2 missed our pass mark (0.2 eV and 25%, with differences under 50% off and 85% right in sign). RPBE met it. Trends between faces are barely tested. No measured case had a halogen, a precursor or a large ligand, or was on Mo or a silicide.", "A random 162 steps were searched again on PET-MAD alone, about three times as hard and from another seed. In rev-vdW-DF2 its top was over 0.1 eV lower (about 14% of a typical barrier) in 24, and that much higher in 11. Only 10 of the lower ones were converged saddles that lead to the products, and those were at most 0.5 eV lower.", "As a test of the program alone, VASP made r²SCAN+rVV10 single points on the same structures for 1099 steps of smaller fragments without spin. Its barriers differed from our DFT code's by a mean 0.004 eV (0.6% of their mean size), and by at most 0.03."], "outcome": "The top is a saddle that was converged on DFT's forces, with a negative curvature along its mode. DFT relaxations from its two sides gave the structures before and after it. Those could stop at 0.05 eV/Å, so either may be a shelf and no true minimum.", "top_above_the_reactants_eV": {"rev-vdW-DF2": 1.27, "r²SCAN+rVV10": 1.39, "optB88-vdW": 1.23, "RPBE": 1.26, "range": "0.16 eV, 12% of their mean size (0.16 eV without RPBE)"}, "reaction_energy_eV": {"rev-vdW-DF2": -0.1, "r²SCAN+rVV10": -0.16, "optB88-vdW": -0.09, "RPBE": -0.03, "range": "0.13 eV, of values near zero (0.07 eV without RPBE)", "signs": "too near zero to tell"}, "rates": {"about": "By transition-state theory, at kT/h over the highest in free energy of the top and the two sides, with no tunnelling, diffusion or count of equivalent paths. Where two fragments meet, a constant is per site, and is to be multiplied by both coverages. The adsorbate's atoms vibrate harmonically on a rigid slab, with imaginary modes and those under 50 cm⁻¹ raised to that, which understates the entropy of what is loosely bound.", "°C": [200, 300, 400], "forward": {"rev-vdW-DF2_zero_point_change_to_the_top_eV": -0.1, "rev-vdW-DF2_prefactor_over_the_top_at_300_°C_per_s": "9.1e+12", "log10_rate_constant_per_s": {"rev-vdW-DF2": [0.5, 2.7, 4.3], "r²SCAN+rVV10": [-0.8, 1.6, 3.4], "optB88-vdW": [0.9, 3.0, 4.6], "RPBE": [0.6, 2.8, 4.3], "range": [1.7, 1.4, 1.2], "range_without_RPBE": [1.7, 1.4, 1.2]}}, "backward": {"rev-vdW-DF2_zero_point_change_to_the_top_eV": -0.14, "rev-vdW-DF2_prefactor_over_the_top_at_300_°C_per_s": "4.7e+12", "log10_rate_constant_per_s": {"rev-vdW-DF2": [-0.4, 1.9, 3.5], "r²SCAN+rVV10": [-2.3, 0.3, 2.2], "optB88-vdW": [0.2, 2.4, 3.9], "RPBE": [0.5, 2.6, 4.1], "range": [2.8, 2.3, 1.9], "range_without_RPBE": [2.5, 2.1, 1.7]}}}, "in_rev-vdW-DF2": {"apart": {"CHCHCHCHCH*": "C to 3 Ru (×3); C to 1 Ru (×2); H to 1 Ru", "O*": "O to 3 Ru", "CHCHCHCHC*": "C to 4 Ru; C to 1 Ru (×3); C to 3 Ru", "OH*": "O to 3 Ru"}, "along_the_path": {"before": {"eV_against_the_top_on_the_structures_mesh": -0.96, "parting_C9–H10_Å": 1.18, "forming_H10–O11_Å": 3.52, "bonded": "C to 3 Ru (×2); H to 1 Ru (×2); C to 1 Ru (×2); O to 3 Ru"}, "top": {"eV_against_the_top_on_the_structures_mesh": 0.0, "parting_C9–H10_Å": 1.3, "forming_H10–O11_Å": 1.39, "bonded": "C to 3 Ru (×2); H to 1 Ru; C to 1 Ru (×2); O to 2 Ru"}, "after": {"eV_against_the_top_on_the_structures_mesh": -0.78, "parting_C9–H10_Å": 2.24, "forming_H10–O11_Å": 0.98, "bonded": "C to 3 Ru (×2); H to 1 Ru; C to 1 Ru (×2); O to 2 Ru"}}, "at_the_top": {"bonds_to_the_slab_Å": {"C1–Ru(s)": [2.05, 2.14, 2.16], "H2–Ru(s)": [1.94], "C3–Ru(s)": [2.21], "C7–Ru(s)": [2.2], "C9–Ru(s)": [2.05, 2.08, 2.23], "O11–Ru(s)": [1.97, 1.99]}, "own_bonds_Å": {"C1–H2": 1.17, "C1–C3": 1.43, "C3–C5": 1.44, "C5–C7": 1.42, "C7–C9": 1.44, "C9–H10": 1.3}, "bader_charge_e": -1.49, "bader_charges_e": {"C1": -0.4, "C3": -0.09, "C5": -0.06, "C7": -0.09, "C9": -0.55, "O11": -0.88}, "work_function_eV": {"clean": 5.2, "with_it": 4.5}, "d_band_centre_of_the_bonded_atoms_when_clean_eV": -1.38, "largest_move_of_a_slab_atom_Å": 0.15, "wavenumbers_cm-1": "1283i 132 179 226 277 346 373 405 411 462 475 499 526 559 668 755 782 787 806 889 939 1059 1107 1146 1163 1194 1328 1378 1401 2265 3037 3039 3080", "structure_Å": "C1 0.00 0.00 1.29; H2 -0.64 0.92 1.63; C3 1.12 -0.25 2.16; H4 1.49 0.54 2.81; C5 1.62 -1.58 2.38; H6 2.52 -1.67 2.99; C7 0.87 -2.76 2.15; H8 1.11 -3.66 2.73; C9 -0.23 -2.78 1.22; H10 -1.50 -2.88 1.50; O11 -2.88 -2.73 1.43; Ru(s) -0.58 1.39 -0.25; Ru(s) -0.57 -1.30 -0.19; Ru(s) 1.76 0.05 0.06; Ru(s) 1.71 -2.75 0.12; Ru(s) -0.60 -4.09 -0.31; Ru(s) -3.24 -1.31 0.09; Ru(s) -3.24 -4.12 0.08"}}, "run_times": ["a search for a fragment's poses with the learned potential PET-MAD (66 atoms): 422 s on 16 vCPUs (AMD EPYC).", "a search for a step's saddles with the learned potential PET-MAD (67 atoms): 1,412 s on 16 vCPUs (Intel Xeon).", "rev-vdW-DF2 search for a saddle and its ends in our DFT code, with the learned potential PET-MAD choosing the steps (67 atoms): 550 s on 16 vCPUs (Intel Xeon).", "rev-vdW-DF2 relaxation of a slab in our DFT code (56 atoms): 27 s on 16 vCPUs (AMD EPYC).", "rev-vdW-DF2 single point on a slab in our DFT code, with a search for lower electronic states, 3 runs (56 to 67 atoms): 19 to 572 s each on 16 vCPUs (AMD EPYC, Intel Xeon).", "r²SCAN+rVV10 single point on a slab in our DFT code, with a search for lower electronic states, 2 runs (56 to 67 atoms): 134 to 143 s each on 16 vCPUs (AMD EPYC).", "optB88-vdW single point on a slab in our DFT code, with a search for lower electronic states, 2 runs (56 to 67 atoms): 39 to 45 s each on 16 vCPUs (AMD EPYC).", "RPBE single point on a slab in our DFT code, with a search for lower electronic states, 2 runs (56 to 67 atoms): 65 to 127 s each on 16 vCPUs (Intel Xeon).", "searches for saddles and their ends with a learned potential, and not DFT (67 atoms): 38 s on one shared H100.", "rev-vdW-DF2 force constants of an adsorbate by finite differences in our DFT code, 2 runs (67 atoms): 396 to 741 s each on 16 vCPUs (AMD EPYC, Intel Xeon)."]}